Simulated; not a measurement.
{"formula": "RbSbBrF3", "space_group": "P-1", "property": "Seebeck coefficient against doping and temperature", "of": {"carriers": "holes"}, "method": {"name": "Boltzmann equation at a constant relaxation time, on HSE06's bands with spin–orbit coupling, as our own script fitted them to its levels and r²SCAN's", "program": "The DFT code and BoltzTraP2 26.3.1", "known_error": "In our only tests with gaps over 1 eV in r²SCAN, on three oxides and TiCoSb, whose gaps reach 2.2 eV, it fell short of all 14 measured coefficients, typically by a third. Our checks add no k-points between the lines that a note describes, so a value can occasionally be off by several times what they show, above all where many bands cross near an edge, as in a supercell."}, "notes": ["Each mass is that of one parabolic band with as many holes and the same conductivity or Seebeck coefficient.", "While one sign of carrier conducts, the coefficient depends on how the relaxation time changes with energy, and not on its length. The second set of values has scattering in proportion to the density of states, which in doped crystals missed measurements by more, nearly always falling short, and sometimes had the wrong sign.", "The highest power factor is sought among the dopings of 10¹⁷ to 10²¹ per cm³ that give the coefficient the carriers' own sign, and leave the Fermi level within 0.5 eV of the gap.", "Doping only moves the Fermi level in the static crystal's bands, which is crude at 10²¹ per cm³. Phonon drag and polarons are left out, and whether the crystal can be so doped or so heated isn't calculated.", "The remaining notes are on the crystal's structure and ground state.", "The gap of a halide in r²SCAN is typically 25 to 35% too narrow, by our tests."], "caution": "Some of these results are doubtful; see the notes after them.", "structure": {"cell": {"a": 4.494, "b": 7.7, "c": 8.97, "alpha": 110.45, "beta": 100.04, "gamma": 104.07}, "sites": [["Rb", "2i", 0.0148, 0.189, 0.3504], ["Sb", "2i", 0.314, 0.6608, 0.2078], ["Br", "2i", 0.437, 0.2675, 0.0714], ["F", "2i", 0.2209, 0.2584, 0.6988], ["F", "2i", 0.305, 0.6232, 0.415], ["F", "2i", 0.3962, 0.9446, 0.3189]], "relaxed_in": "r²SCAN", "starting_structure": "a measured one from the Crystallography Open Database"}, "values": {"net_doping_per_cm3": [1e+18, 1e+19, 1e+20, 1e+21], "seebeck_coefficient_microvolt_per_K": {"300 K": [735, 536, 337, 134], "600 K": [768, 570, 371, 167], "900 K": [788, 590, 391, 188]}, "seebeck_coefficient_with_scattering_by_density_of_states_microvolt_per_K": {"300 K": [740, 541, 342, 137], "600 K": [772, 574, 375, 171], "900 K": [794, 596, 397, 196]}, "seebeck_coefficient_by_axis_microvolt_per_K": {"best conducting": {"300 K": [729, 531, 332, 127], "600 K": [761, 562, 363, 159], "900 K": [780, 581, 382, 180]}, "second": {"300 K": [769, 571, 372, 165], "600 K": [796, 598, 399, 192], "900 K": [814, 615, 416, 213]}, "third": {"300 K": [692, 494, 295, 99], "600 K": [743, 544, 346, 146], "900 K": [776, 577, 379, 181]}}, "conductivity_over_relaxation_time_1e18_per_ohm_m_s": {"300 K": [0.0053, 0.053, 0.53, 5.0], "600 K": [0.0043, 0.043, 0.43, 4.0], "900 K": [0.0035, 0.035, 0.35, 3.2]}, "conductivity_over_relaxation_time_by_axis_1e18_per_ohm_m_s": {"best conducting": {"300 K": [0.013, 0.13, 1.3, 12], "600 K": [0.0098, 0.097, 0.97, 8.8], "900 K": [0.0076, 0.076, 0.75, 6.8]}, "second": {"300 K": [0.0027, 0.027, 0.27, 3.0], "600 K": [0.0028, 0.028, 0.28, 2.8], "900 K": [0.0026, 0.026, 0.26, 2.5]}, "third": {"300 K": [0.00055, 0.0054, 0.053, 0.39], "600 K": [0.00033, 0.0033, 0.033, 0.27], "900 K": [0.00025, 0.0025, 0.024, 0.21]}}, "fermi_level_below_the_valence_band_top_eV": {"300 K": [-0.17, -0.11, -0.05, 0.03], "600 K": [-0.38, -0.26, -0.14, -0.01], "900 K": [-0.6, -0.42, -0.24, -0.05]}, "conductivity_mass_in_electron_masses": {"300 K": [5.3, 5.3, 5.3, 5.6], "600 K": [6.5, 6.5, 6.6, 7.1], "900 K": [8.1, 8.1, 8.2, 8.8]}, "seebeck_mass_in_electron_masses": {"300 K": [6.5, 6.5, 6.4, 5.2], "600 K": [4.2, 4.2, 4.1, 3.6], "900 K": [3.3, 3.3, 3.2, 2.9]}, "highest_power_factor_over_relaxation_time_1e10_W_per_m_K2_s": {"300 K": 10, "600 K": 11, "900 K": 11}, "doping_at_that_power_factor_per_cm3": {"300 K": 6e+20, "600 K": 7e+20, "900 K": 9e+20}, "seebeck_coefficient_at_that_power_factor_microvolt_per_K": {"300 K": 186, "600 K": 195, "900 K": 199}, "gap_of_these_bands_eV": 4.69}, "ground_state": {"method": "r²SCAN", "program": "dft", "energy_above_hull_meV_per_atom": 0, "magnetic_order": "none"}, "notes_on_the_results": {"notes": ["The holes are so heavy that they may hop rather than move in bands, which the calculation assumes.", "The bands are r²SCAN's, corrected by a fit to HSE06's own levels at 42 k-points. Near the edges the fit misses a point that is left out of it by about 1 meV, on average.", "The bands have a gap of 4.69 eV, against a gap of 4.11 eV in r²SCAN with spin–orbit coupling.", "Within 0.3 eV of their top, the valence bands have maxima at the zone-boundary point k = (0, 0, 0.5) (one valley) and at the zone-boundary point k = (0, 0.5, −0.5) (one valley, 0.20 eV lower). Here k is in the reciprocal axes of the conventional cell. Valleys with a barrier of under 15 meV between them count as one. Where two bands cross, the interpolation can make the crossing look like a valley.", "The sums count the calculated bands' states within 1.2 eV of the band edges, with BoltzTraP2's limit on the Fermi function's argument (fd._FD_XMAX) set to 60. For the second set, our script finds the mean squared velocity at each energy in bins of 0.005 meV, on up to eight randomly shifted k-meshes.", "BoltzTraP2 interpolated the bands from 1,044 k-points that symmetry leaves distinct, and misses further points near the edges by about 1 meV. The crystal's lattice planes lie up to 8.1 Å apart, so each k-point near a band edge was put on a line of 16 across the zone, at right angles to those planes. As a check, the sums were repeated with lines of half as many, and with a Fourier series that is smoother from one line to the next, each time with other random shifts. That changes the given tables of Seebeck coefficients and conductivities by 1% or less, with a coefficient's size taken as at least 86 μV/K and at most 500.", "The values without an axis are for grains of all orientations side by side. In so low a symmetry the axes are the conductivity's principal ones, which are found anew at each doping and temperature. It can conduct under 5% as well along the third as it does at best, so the coefficient there is of little use."]}, "run_times": {"this_property": ["r²SCAN+SOC single point with band energies, 4 runs (12 atoms, 45 k-points): from 12 s (bands at 10 k-points) to 38 s (bands at 108 k-points) on 16 vCPUs (AMD EPYC), summing to 1.7 min.", "Gaussian-process model of a hybrid's correction to the bands, 3 runs: 1 to 2 s each on 4 vCPUs (AMD EPYC), summing to 5 s.", "HSE06+SOC single point with band energies, 2 runs (12 atoms, 16 k-points, light settings): 71 s (bands at 14 k-points) and 1.8 min (bands at 18 k-points) on 16 vCPUs (AMD EPYC).", "r²SCAN+SOC single point with band energies, 7 runs (12 atoms, 45 k-points): from 39 s to 63 s (both of those: bands at 127 k-points) on 16 vCPUs (Intel Xeon), summing to 5.7 min.", "BoltzTraP2, band interpolation and Boltzmann transport, 3 runs (12 atoms, 8 bands): from 17 s (524 irreducible k-points) to 32 s (1,044 irreducible k-points) on 4 vCPUs (AMD EPYC), summing to 71 s.", "BoltzTraP2, band interpolation and search for valleys (12 atoms, 8 bands, 164 irreducible k-points): 3 s on 4 vCPUs (AMD EPYC).", "Together these used 2.8 vCPU-hours."]}}